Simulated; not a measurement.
{"formula": "ScHf2CuAu2Zn3", "space_group": "Amm2", "property": "Bader charges", "method": {"name": "r²SCAN, with Bader's analysis of the density", "program": "our DFT code", "known_error": "In our tests on over 100 crystals, our DFT code's and VASP's mean charges of an element differed by 0.01 e in the median, and by about 0.3 e at most, in perchlorates, where our DFT code's match a calculation with all the electrons."}, "notes": ["A Bader charge is not an oxidation state: in a salt it's usually smaller, and in an alloy it also counts how the atoms share the space.", "Our own script averages the atoms' charges, and gives any maximum of the density on a bond between two like atoms of a non-metal or metalloid to those atoms.", "Electrons between the atoms, as in an electride, count as an atom's unless the density has a maximum there.", "The values leave out spin–orbit coupling."], "structure": {"cell": {"a": 3.46, "b": 12.428, "c": 7.185}, "sites": [["Sc", "2a", 0, 0, 0], ["Hf", "4d", 0, 0.197, 0.4092], ["Cu", "2a", 0, 0, 0.6015], ["Au", "4e", 0.5, 0.1673, 0.1067], ["Zn", "2b", 0.5, 0, 0.3527], ["Zn", "4e", 0.5, 0.126, 0.7322]], "relaxed_in": "r²SCAN", "starting_structure": "a calculated one from the Open Quantum Materials Database"}, "values": {"mean_charges_e": {"Sc": 1.64, "Hf": 1.73, "Cu": -0.8, "Au": -1.87, "Zn": -0.18}, "mean_basin_volumes_Å3": {"Sc": 11.0, "Hf": 14.3, "Cu": 16.2, "Au": 25.4, "Zn": 16.0}}, "ground_state": {"method": "r²SCAN", "program": "our DFT code", "energy_above_hull_meV_per_atom": 20, "magnetic_order": "none"}, "run_times": {"this_property": ["Our DFT code, r²SCAN single point with Bader charges (9 atoms, 576 k-points): 90 s on 4 vCPUs (AMD EPYC)."]}}